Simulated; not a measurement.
{"formula": "Rb3BS3", "space_group": "P2_1/c", "property": "electric field gradients and quadrupole couplings", "method": {"name": "r²SCAN+rVV10", "program": "dft", "known_error": "In our tests on 74 crystals, 83 quadrupole couplings of various elements lay typically 10% from the measured ones, and within 25% four times in five, though small ones can be far off."}, "notes": ["The gradients are for atoms at rest. Vzz is the tensor's principal value of largest size. A coupling is the size of eQVzz/h, for the isotope's tabulated quadrupole moment Q (Stone, IAEA, INDC(NDS)-0833, 2021). A site's number counts its element's sites in the structure's order.", "The remaining notes are on the crystal's structure and ground state.", "The gap in r²SCAN+rVV10 is typically 20 to 30% too narrow, by our tests."], "caution": "Some of these results are doubtful; see the notes after them.", "structure": {"cell": {"a": 10.107, "b": 6.345, "c": 13.029, "beta": 103.33}, "sites": [["Rb", "4e", 0.0364, 0.222, 0.3588], ["Rb", "4e", 0.2574, 0.6494, 0.4931], ["Rb", "4e", 0.4009, 0.0619, 0.2996], ["B", "4e", 0.2331, 0.1199, 0.6274], ["S", "4e", 0.0827, 0.2136, 0.1179], ["S", "4e", 0.2814, 0.5735, 0.2349], ["S", "4e", 0.3409, 0.1536, 0.5334]], "relaxed_in": "r²SCAN+rVV10", "starting_structure": "a measured one from the Crystallography Open Database"}, "values": {"sites": {"Rb1": {"Vzz_1e21_V_per_m2": -4.58, "asymmetry": 0.63, "isotope": "87Rb", "quadrupole_coupling_size_MHz": 14.8, "highest_NQR_line_MHz": 7.85}, "Rb2": {"Vzz_1e21_V_per_m2": -4.95, "asymmetry": 0.62, "isotope": "87Rb", "quadrupole_coupling_size_MHz": 16.0, "highest_NQR_line_MHz": 8.48}, "Rb3": {"Vzz_1e21_V_per_m2": -3.81, "asymmetry": 0.28, "isotope": "87Rb", "quadrupole_coupling_size_MHz": 12.3, "highest_NQR_line_MHz": 6.23}, "B": {"Vzz_1e21_V_per_m2": 2.31, "asymmetry": 0.05, "Vzz_axis": "at 89° to its shortest bond (to S)", "isotope": "11B", "quadrupole_coupling_size_MHz": 2.27, "highest_NQR_line_MHz": 1.13}, "S1": {"Vzz_1e21_V_per_m2": -10.2, "asymmetry": 0.78, "isotope": "33S", "quadrupole_coupling_size_MHz": 17.0, "highest_NQR_line_MHz": 9.35}, "S2": {"Vzz_1e21_V_per_m2": -9.26, "asymmetry": 0.96, "isotope": "33S", "quadrupole_coupling_size_MHz": 15.5, "highest_NQR_line_MHz": 8.9}, "S3": {"Vzz_1e21_V_per_m2": -10.5, "asymmetry": 0.75, "isotope": "33S", "quadrupole_coupling_size_MHz": 17.6, "highest_NQR_line_MHz": 9.58}}}, "ground_state": {"method": "r²SCAN+rVV10", "program": "dft", "energy_above_hull_meV_per_atom": 0, "magnetic_order": "none"}, "notes_on_the_results": {"notes": ["Among the atoms of B, Vzz lies along 2 different directions.", "By Löwdin's projections, B's p orbital along the axis of Vzz holds 0.68 electrons, and the two across it 0.83 each on average. These counts move charge from anions to cations, so they compare only between sites with like neighbours, and to about 0.03 electron. In our tests an imbalance of under 0.2 electron followed the gradient poorly.", "Where the asymmetry is near 1, Vzz's sign and axis say little.", "The remaining notes are on the crystal's structure and ground state.", "Learned potentials relaxed some other structures of this formula and put them higher, and DFT didn't calculate them, so one may still be lower."]}, "run_times": {"this_property": ["r²SCAN+rVV10 single point with electric field gradients (28 atoms, 50 k-points): 19 s on 16 vCPUs (AMD EPYC).", "r²SCAN+rVV10 single point (28 atoms, 50 k-points): 27 s on 16 vCPUs (AMD EPYC).", "Together these used 12 vCPU-minutes."]}}